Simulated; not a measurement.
{"property": "binding of a point defect to a dislocation", "host": "BAs", "host_structure": "zinc-blende", "dislocation": "30° Shockley partial", "burgers_vector": "1/6⟨112⟩, 1.95 Å long", "line": "⟨110⟩", "glide_plane": "{111}", "core": "B core", "form": "glide set, with its core atoms paired along the line", "defect": "Ga in place of B", "series": ["Substitutes for B, and its vacancy, at the 30° Shockley partial (B core) in BAs, by defect", "Ga in place of B at the dislocations of BAs, by dislocation"], "definition": "The defect's energy in the perfect crystal less that at its best place found at the core, each over the same cell without it, so that a positive value means attraction. The defect is defined by the atoms added and removed, and may take any shape. The main value has the Fermi level at the middle of each method's own gap, and on each side the charge that HSE06 makes stable there, among those found. The cores' own bands keep their filling.", "cell": "A periodic cell of 576 atoms, 13.5 Å long along the line, has two straight dislocations of opposite sign, joined by a ribbon of intrinsic stacking fault. Each lies 16 Å from the nearest other, and the cell was strained to cancel its mean stress, except along the line. The two cores are chemically unlike, and can carry opposite charges, which shifts each one's electrostatic potential. One dislocation takes the defect.", "method": "Plane-wave PAW DFT in our DFT code, at 0 K, with no vibrations or spin–orbit coupling. Every run has a cutoff of 330 eV (the middle of its fade, and below the program's default for many elements), with our DFT code's larger frozen core for As, and Gaussian smearing of 0.01 eV. r²SCAN relaxed the structures, at its own lattice. The values in HSE06 and a dielectric-dependent r²SCAN hybrid (10.7% exact exchange, which is 1/ε∞ in r²SCAN) are single points on those. Each supercell's energy follows our DFT code's search for lower electronic states, magnetic ones included. The reference is a perfect supercell of 576 atoms with the same length along the line. Forces are under 0.02 eV/Å, at the k-point (¼, ¼, ¼). Charged cells have Kumagai and Oba's correction, with r²SCAN's static permittivity (a mean of 9.4), and the two cells are aligned by the potential at the atoms farthest from the cores. A charge counts only where our own test finds its carriers bound to the defect, and not spread through the cell or along a core. A carrier that only a hybrid's own relaxation would trap is missed.", "search": "At the core the learned potential PET-MAD made 62 relaxations, from unlike sites and from random leaps. At each charge of the main search another learned potential relaxed 40 starts. DFT relaxed 14 structures: the lowest of those and some sites picked for their strain or bonding, and at other charges its own lowest and some with a bond opened. The perfect crystal was searched likewise, with 3 in DFT.", "known_errors": "This kind of calculation missed its small check against measurements. In Si, r²SCAN binds neutral O 44% and neutral B 90% more strongly than measured, and neutral Au 53% more weakly, though measurements average over sites. A weaker check of sites, mostly against images of nitride alloys, passed with 9 of 10: in eight cases in GaN, AlN and diamond (four from one experiment) r²SCAN puts the solute on the observed side of the core, as its size alone would, and in GaN it picks the dislocation that gathers more Al, but not the one that gathers more Mg. Binding energies in other hosts, and the charge levels, are unchecked. In 15 repeats, a cell with 1.8 times the atoms changed r²SCAN's binding by 0.025 eV (3%) on average, and by up to 0.08 eV (20%) for a charged dopant in GaAs. In 5, a longer line changed it by 0.016 eV (1%) on average. In 29 random cases, two searches from different seeds, one twice as wide and neither with exchanges of atoms, gave main values within 0.05 eV in 25. For a vacancy and an interstitial in SiC they differed by 0.6 and 0.7 eV (19 and 66%). In 6 cases the energy at some charge differed by over 0.1 eV, so the other charges and the levels are less sure. On 67 bindings in 14 semiconductors, r²SCAN in VASP differed by 0.024 eV (2%) on average, and at most by 0.18 eV (43%), for Cu in InP. That leaves out five in which VASP ended in another spin state, and those in which it gave no value. In 58 tests of r²SCAN, PBEsol and RPBE on small cells, these settings gave forces within 0.5% of those at 600 eV with the default cores.", "doubts": ["Some of these results are doubtful; see the notes after them."], "charge": {"at_the_core": 0, "in_the_perfect_crystal": 0}, "binding_energy_eV": {"r²SCAN": 0.74, "HSE06": 0.77, "dielectric-dependent r²SCAN hybrid": 0.75}, "agreement": "All find attraction. They span 0.03 eV, or 4% of their mean size.", "by_charge": {"+2": {"r²SCAN at the core": "leaves holes in a band", "r²SCAN in the perfect crystal": "leaves holes in a band"}, "0": {"r²SCAN at the core": "4 As at 2.32–2.35 Å, 0.0 μB", "r²SCAN in the perfect crystal": "4 As at 2.29–2.30 Å, 0.0 μB", "binding_eV": {"r²SCAN": 0.74, "HSE06": 0.77}}, "−2": {"r²SCAN at the core": "changes the other dislocation's bonds, probably by passing carriers to it", "r²SCAN in the perfect crystal": "leaves electrons in a band"}}, "charge_levels": {"about": "Transitions between the charges that count, in eV above the perfect crystal's valence edge, so with no shallow, hydrogen-like ones. HSE06 has only the charges that r²SCAN makes stable, or nearly so, in or near its gap, at the core or in the crystal. The core's are given only within the window in which the clean core stays neutral, as judged by the clean array's bands and by opening a bond to trap two carriers.", "r²SCAN": {"crystal's_gap": 1.4, "in_the_perfect_crystal": "none found", "window": [0.11, 0.7], "at_the_core": "none found", "binding_eV_with_the_Fermi_level_at_the_window's_ends": [0.74, 0.74]}, "HSE06": {"crystal's_gap": 1.84, "in_the_perfect_crystal": "none found", "window": [0.12, 1.16], "at_the_core": "none found", "binding_eV_with_the_Fermi_level_at_the_window's_ends": [0.77, 0.77]}}, "by_place": {"about": "r²SCAN's binding at each unlike place that it relaxed, with the charge 0 there and in the perfect crystal.", "columns": ["x from the core's middle (Å)", "y", "the clean site's volume (% over the crystal's)", "nearest atoms", "binding (eV)"], "rows": [[1.6, -2.5, 6.6, "4 As at 2.32–2.35 Å", 0.74], [1.6, -2.5, 5.1, "4 As at 2.31–2.36 Å", 0.65], [-1.4, -2.4, 4.7, "4 As at 2.28–2.36 Å", 0.57], [-1.4, -2.4, 3.3, "4 As at 2.29–2.36 Å", 0.52], [0.1, 0.4, -8.0, "1 B + 3 As at 2.10–2.37 Å", 0.33], [-8.7, 8.5, 0.0, "4 As at 2.29–2.30 Å", 0.0, "between the dislocations"]]}, "structures_in_r²SCAN": {"about": "Of the main states. Atoms are given in Å from the guest, with z along the line, and at the core y normal to {111}. The crystal's nearest neighbours are 2.07 Å apart. A Löwdin charge depends on its basis, and suits only a comparison of the two places.", "clean_core": {"period_ang": 6.77, "in_6.77_ang_of_line": {"rings_of_3_4_5_or_7_atoms": {"5": 3}, "atoms_without_their_four_usual_neighbours": {"B bonded to 3 As and 1 B": 2}}, "shortest_and_longest_bonds_ang": {"B–As": [2.0, 2.19], "B–B": [1.82, 1.82]}, "least_and_greatest_bond_angle_deg": [87, 130]}, "at_the_core": {"ang_from_the_core's_middle": 2.9, "side": "away from the extra half-plane (stretched)", "clean_site's_Voronoi_volume_percent_over_the_crystal's": 6.6, "clean_site's_neighbours": {"As": 4}, "electron's_potential_energy_at_the_clean_site_over_the_far_atoms'_eV": -0.07, "nearest_atoms": "4 As at 2.32–2.35 Å", "ang_off_its_site": 0.06, "host_atoms_that_moved_over_0.3_bonds": 0, "Lowdin_charge_e": -0.02, "moment_added_to_the_cell_muB": 0.0, "atoms": ["Ga 0.00 0.00 0.00", "As 1.13 -0.83 -1.85", "As 0.22 2.27 0.46", "As 1.16 -0.82 1.85", "As -2.20 -0.73 -0.42", "B 1.21 2.79 -1.33", "B -3.09 0.00 1.25", "B 0.10 -0.03 3.42", "B 0.09 -0.04 -3.44", "B 1.03 -2.87 1.64", "B -2.02 -2.81 -0.31", "B 3.08 -0.08 -1.64", "B 1.02 -2.88 -1.80", "B 3.11 -0.08 1.80", "B -1.51 2.99 1.43", "As -1.95 -0.67 3.02", "B 1.40 2.77 2.06", "As 0.33 2.04 -3.10"]}, "in_the_perfect_crystal": {"nearest_atoms": "4 As at 2.29–2.30 Å", "ang_off_its_site": 0.0, "host_atoms_that_moved_over_0.3_bonds": 0, "Lowdin_charge_e": -0.04, "moment_added_to_the_cell_muB": 0.0, "relaxation_volume_from_the_cell's_pressure_ang3": 15.8, "atoms": ["Ga 0.00 0.00 0.00", "As 1.09 -0.77 1.87", "As 1.09 -0.77 -1.87", "As -2.16 -0.77 0.00", "As 0.00 2.30 0.00", "B 0.01 -0.01 3.44", "B 0.01 -0.01 -3.44", "B -2.99 -0.01 1.72", "B -2.99 -0.01 -1.72", "B -0.99 2.82 1.72", "B -0.99 2.82 -1.72", "B 1.99 2.82 0.00", "B -1.99 -2.81 0.00", "B 2.99 -0.01 1.73", "B 1.00 -2.81 1.73", "B 2.99 -0.01 -1.73", "B 1.00 -2.81 -1.73"]}}, "notes_on_the_results": {"doubts": ["In r²SCAN the clean cell would itself take up charge at that Fermi level, so the neutral line isn't the true reference there."]}, "run_times": ["r²SCAN relaxation of the host alone in the dipole's cell, with a search for lower electronic states, in our DFT code (576 atoms): 33 s on one H100.", "a search of a defect's sites and shapes, with the learned potential PET-MAD, 2 runs (576 atoms): 211 to 298 s each on 16 vCPUs (AMD EPYC 9755).", "r²SCAN relaxation of the defect in the dipole's cell, with a search for lower electronic states, in our DFT code, 14 runs (576 atoms): 21 to 43 s each on one H100.", "relaxations with a learned potential, and not DFT, 6 runs (576 atoms): 3 to 7 s each on one shared H100.", "HSE06 single point of the defect in the dipole's cell, with a search for lower electronic states, in our DFT code (576 atoms): 36 s on one H100.", "HSE06 single point of the host alone in the dipole's cell, with a search for lower electronic states, in our DFT code (576 atoms): 39 s on one H100.", "r²SCAN relaxation of carriers that the clean core traps, in the dipole's cell, with a search for lower electronic states, in our DFT code, 2 runs (576 atoms): 32 to 42 s each on one H100.", "dielectric-dependent r²SCAN hybrid single point of the defect in the dipole's cell, with a search for lower electronic states, in our DFT code (576 atoms): 46 s on one H100.", "dielectric-dependent r²SCAN hybrid single point of the host alone in the dipole's cell, with a search for lower electronic states, in our DFT code (576 atoms): 48 s on one H100.", "r²SCAN relaxation of the host alone in the perfect supercell, with a search for lower electronic states, in our DFT code (576 atoms): 20 s on one H100.", "r²SCAN relaxation of the defect in the perfect supercell, with a search for lower electronic states, in our DFT code, 3 runs (576 atoms): 21 to 25 s each on one H100.", "HSE06 single point of the defect in the perfect supercell, with a search for lower electronic states, in our DFT code (576 atoms): 37 s on one H100.", "HSE06 single point of the host alone in the perfect supercell, with a search for lower electronic states, in our DFT code (576 atoms): 38 s on one H100.", "dielectric-dependent r²SCAN hybrid single point of the defect in the perfect supercell, with a search for lower electronic states, in our DFT code (576 atoms): 46 s on one H100.", "dielectric-dependent r²SCAN hybrid single point of the host alone in the perfect supercell, with a search for lower electronic states, in our DFT code (576 atoms): 47 s on one H100."]}